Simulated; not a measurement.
{"formula": "Sr3LaMnCrO8", "space_group": "Amm2", "property": "effective masses", "method": {"name": "r²SCAN+U without spin–orbit coupling or phonons, as the bare bands' conductivity masses, averaged over each edge's carriers at 300 K", "program": "The DFT code and BoltzTraP2 26.3.1"}, "notes": ["A carrier's mass is the harmonic mean over directions.", "The distance to the next band is the least at one k-point, among the states within 0.1 eV of the edge.", "A density-of-states mass is that of one band with both spins which would hold as many carriers.", "The moments are held in their order, which a real crystal may have lost at 300 K. Another order, even of nearly the same energy, can halve or double a heavy mass.", "Values are capped at 50 mₑ. A heavier mass is only rough, and the interpolation's noise can make it far too light.", "These masses can depend strongly on the U, and with the same U two codes differed by a quarter in one of our tests. Real carriers in such a crystal may hop as small polarons, which are left out.", "Coordinates of k are in the reciprocal axes of the conventional cell.", "The remaining notes are on the crystal's structure and ground state.", "In our tests on oxides, the gap in r²SCAN with a U missed measured ones by 0.5 eV on average, and was about as often too wide as too narrow.", "r²SCAN+U can choose the wrong magnetic order, or give one to a crystal that really has none."], "caution": "Some of these results are doubtful; see the notes after them.", "structure": {"cell": {"a": 5.405, "b": 5.415, "c": 12.484}, "sites": [["Sr", "2a", 0, 0, 0], ["Sr", "2a", 0, 0, 0.2856], ["Sr", "2b", 0.5, 0, 0.4975], ["La", "2b", 0.5, 0, 0.7831], ["Mn", "2a", 0, 0, 0.6396], ["Cr", "2b", 0.5, 0, 0.1398], ["O", "2a", 0, 0, 0.4859], ["O", "2a", 0, 0, 0.8005], ["O", "2b", 0.5, 0, 0.3014], ["O", "2b", 0.5, 0, 0.9735], ["O", "8f", 0.2476, 0.2423, 0.6437]], "relaxed_in": "r²SCAN+U (U = 1.7 eV on Mn and 1 eV on Cr)", "starting_structure": "a calculated one from the Materials Project"}, "values": {"electron_mass_mₑ": 0.71, "electron_masses_by_direction_mₑ": {"along b": 0.46, "along a": 0.49, "along c": "over 50"}, "electron_density_of_states_mass_mₑ": 1.3, "effective_density_of_conduction_states_at_300_K_per_cm3": 3.8e+19, "conduction_bottom_at": "zone-boundary point k = (0, 0, 1)", "distance_to_the_next_conduction_band_of_its_spin_eV": 0.26, "distance_to_the_conduction_bottom_of_the_other_spin_eV": 0.66, "hole_mass_mₑ": 3.0, "hole_masses_by_direction_mₑ": {"along a": 1.9, "along b": 2.2, "along c": "over 50"}, "hole_density_of_states_mass_mₑ": 3.6, "effective_density_of_valence_states_at_300_K_per_cm3": 1.7e+20, "valence_top_at": "zone-boundary point k = (0.5, 0.5, 0.5)", "distance_to_the_next_valence_band_of_its_spin_eV": 0.27, "distance_to_the_valence_top_of_the_other_spin_eV": 1.11}, "ground_state": {"method": "r²SCAN+U", "program": "dft", "energy_above_hull_meV_per_atom": 0, "magnetic_order": "ferrimagnetic"}, "notes_on_the_results": {"notes": ["Electrons, whose edge lies at the zone-boundary point k = (0, 0, 1): 0.46 mₑ along b, 0.49 along a and 10000 along c, with a harmonic mean of 0.71. Their density-of-states mass, that of one band with both spins which would hold as many carriers as all their valleys do, is 1.33 mₑ. At the edge's own wavevector, the next band of its spin lies 0.56 eV higher. Among the states within 0.1 eV of the edge, that vertical distance falls to about 0.26 eV. The other spin's edge lies about 0.66 eV higher.", "Holes, whose edge lies at the zone-boundary point k = (0.5, 0.5, 0.5): 1.88 mₑ along a, 2.18 along b and 440 along c, with a harmonic mean of 3.02. Their density-of-states mass, that of one band with both spins which would hold as many carriers as all their valleys do, is 3.55 mₑ. At the edge's own wavevector, the next band of its spin lies 0.40 eV lower. Among the states within 0.1 eV of the edge, that vertical distance falls to about 0.27 eV. The other spin's edge lies about 1.11 eV lower.", "The gap of these bands, 1.32 eV, is well under HSE06's, 2.70, but HSE06 can overstate the gaps of such compounds, so either may be the nearer."], "on_the_method": {"known_error": "We have no test on magnets or on bands as narrow as its holes', whose masses depend strongly on the functional and the U, and whose real carriers often hop as small polarons."}}, "run_times": {"this_property": ["r²SCAN+U single point with band energies, 7 runs (14 atoms, 200 k-points, spin-polarised): from 14 s (bands at 1 k-point) to 63 s (bands at 251 k-points) on 16 vCPUs (AMD EPYC), summing to 4.4 min.", "BoltzTraP2, band interpolation and Boltzmann transport (14 atoms, 5 bands, 756 irreducible k-points): 24 s on 4 vCPUs (AMD EPYC).", "Together these used 72 vCPU-minutes."]}}